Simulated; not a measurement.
{"formula": "CaSc2Ga4", "space_group": "Immm", "property": "Bader charges", "method": {"name": "r²SCAN, with Bader's analysis of the density", "program": "our DFT code", "known_error": "In our tests on over 100 crystals, our DFT code's and VASP's mean charges of an element differed by 0.01 e in the median, and by about 0.3 e at most, in perchlorates, where our DFT code's match a calculation with all the electrons."}, "notes": ["Sites are numbered by element in the order of the structure's list, and are given only where an element's atoms differ by 0.05 e or more.", "A Bader charge is not an oxidation state: in a salt it's usually smaller, and in an alloy it also counts how the atoms share the space.", "Our own script averages the atoms' charges, and gives any maximum of the density on a bond between two like atoms of a non-metal or metalloid to those atoms.", "Electrons between the atoms, as in an electride, count as an atom's unless the density has a maximum there."], "values": {"mean_charges_e": {"Ca": 1.37, "Sc": 1.5, "Ga": -1.09}, "charges_of_unlike_sites_e": {"Ga1": -0.87, "Ga2": -1.31}, "mean_basin_volumes_Å3": {"Ca": 14.0, "Sc": 13.2, "Ga": 26.3}}, "structure": {"cell": {"a": 4.005, "b": 4.09, "c": 17.758}, "sites": [["Ca", "2a", 0, 0, 0], ["Sc", "4j", 0.5, 0, 0.3116], ["Ga", "4i", 0, 0, 0.429], ["Ga", "4j", 0.5, 0, 0.153]], "relaxed_in": "r²SCAN", "starting_structure": "a calculated one from the Alexandria database"}, "ground_state": {"method": "r²SCAN", "program": "our DFT code", "energy_above_hull_meV_per_atom": 51, "magnetic_order": "none"}, "run_times": {"this_property": ["Our DFT code, r²SCAN single point with Bader charges (7 atoms, 576 k-points): 22 s on 4 vCPUs (AMD EPYC)."]}}